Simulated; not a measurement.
{"formula": "MnNi6Rh5", "space_group": "Immm", "property": "magnetic ground state among collinear orders", "method": {"name": "r²SCAN", "program": "dft", "known_error": "On metals of V to Ni other than oxides and halides in our tests, it told rightly whether a magnet has a net moment or is an antiferromagnet in 82 of 96, made strong magnets' net moments 14% too large on average, and gave moments to 13 of 22 that have no magnetic order. Its competing phases and elements may have used any of our builds. Put on one zero, their energies agreed within 0.13 meV per atom in nine of ten, but about one magnetic run in fifty ended in another state."}, "notes": ["The moments are spins alone, and a site's is that within a sphere whose radius is about 0.4 of its atom's shortest bond.", "A label such as Ni1 counts that element's sites, in the structure's order.", "Moments that are too large can reverse the polarisation's sign, as they do in iron.", "In our tests r²SCAN made most magnetic metals' net moments too large, a few by over half. A weak moment can be several times too large, and even a large one may not be real."], "caution": "Some of these results are doubtful; see the notes after them.", "structure": {"cell": {"a": 3.692, "b": 7.295, "c": 11.057}, "sites": [["Mn", "2a", 0, 0, 0], ["Ni", "4h", 0, 0.2475, 0.5], ["Ni", "8l", 0, 0.2507, 0.1657], ["Rh", "2d", 0.5, 0, 0.5], ["Rh", "4i", 0, 0, 0.3311], ["Rh", "4j", 0.5, 0, 0.1645]], "relaxed_in": "r²SCAN", "starting_structure": "a calculated one from the Alexandria database"}, "values": {"magnetic_order": "ferromagnetic", "kind_of_order_is_decided_in_this_method": true, "net_moment_μB_per_formula_unit": 13.65, "magnetisation_T": 1.07, "site_moments_μB": {"Mn": 3.74, "Ni1": 0.99, "Ni2": 0.96, "Rh1": 1.04, "Rh2": 0.95, "Rh3": 0.82}, "spin_polarisation_at_fermi_level_percent": -48, "list_of_orders": [{"order": "parallel spins", "energy_meV_per_magnetic_atom": 0}, {"order": "parallel spins on Mn with Ni1, Ni2, Rh1, Rh2 and Rh3 opposed", "energy_meV_per_magnetic_atom": 39}, {"order": "spins opposed in half of the Mn–Mn pairs at 3.69 Å, 1/4 at 6.88 Å and none at 7.29 Å", "energy_meV_per_magnetic_atom": 53}, {"order": "spins opposed in none of the Mn–Mn pairs at 3.69 Å, all at 6.88 Å and none at 7.29 Å", "energy_meV_per_magnetic_atom": 67}, {"order": "spins opposed in all of the Mn–Mn pairs at 3.69 Å, half at 6.88 Å and none at 7.29 Å", "energy_meV_per_magnetic_atom": 74}]}, "ground_state": {"method": "r²SCAN", "program": "dft", "energy_above_hull_meV_per_atom": 48}, "notes_on_the_results": {"notes": ["By their coarse meshes of k-points, the list's energies can be several meV off.", "The polarisation is averaged over about 0.1 eV, and is negative since it favours the minority spin.", "This is the lowest state found from eight collinear starts. The list's distances and energies, per Mn or Ni atom, are from rougher runs with fewer k-points, on the structure relaxed from parallel spins. With the two compared states relaxed and with the full k-points, the best other state (spins opposed in all of the pairs at 3.69 Å, half at 6.88 Å and none at 7.29 Å) lies 16.8 meV per Mn or Ni atom higher. The list leaves out further states, from +69 up.", "The ground state leaves out spin–orbit coupling, which is strong on Rh, and can change or remove the moments, and with them the order and any gap."]}}